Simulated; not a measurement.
{"formula": "Sc2RuGa3", "space_group": "R-3m", "property": "plasma frequency and Fermi velocity", "method": {"name": "r²SCAN", "program": "The DFT code and BoltzTraP2 26.3.1", "known_error": "In our tests on 28 metals, its plasma frequencies missed the measured ones by 13% in the median and were mostly too high, most of all in the magnets Fe and FeSn, at 1.7 and 2.6 times the measured."}, "notes": ["BoltzTraP2 interpolated the bands from 231 irreducible k-points. The sums over the Fermi surface are at 300 K, without spin–orbit coupling. The plasma frequency is Drude's, unscreened. All electrons are taken to have one mean free path λ, which isn't calculated. Correlations that make electrons heavier are left out."], "caution": "The crystal's structure or ground state is in some doubt; see the notes after the results.", "structure": {"cell": {"a": 5.22, "c": 12.678}, "sites": [["Sc", "6c", 0, 0, 0.3726], ["Ru", "3a", 0, 0, 0], ["Ga", "9d", 0.5, 0, 0.5]], "relaxed_in": "r²SCAN", "starting_structure": "a calculated one from the Alexandria database"}, "values": {"plasma_frequency_eV": 4.01, "rms_fermi_velocity_1e5_m_per_s": 4.12, "resistivity_times_mean_free_path_1e-16_ohm_m2": 13.3, "lowest_plasma_frequency_eV": 3.62, "highest_plasma_frequency_eV": 4.19, "resistivity_times_mean_free_path_along_best_axis_1e-16_ohm_m2": 12.6, "resistivity_times_mean_free_path_along_worst_axis_1e-16_ohm_m2": 15.2}, "ground_state": {"method": "r²SCAN", "program": "dft", "energy_above_hull_meV_per_atom": 48, "magnetic_order": "none"}, "notes_on_the_results": {"notes": ["The plasma frequency is 4.19 eV in the ab plane and 3.62 along c, with a root mean square of 4.01. On their own k-mesh, these sums have 0.60 states per eV and atom at the Fermi level.", "The resistivity times λ is 12.6 × 10⁻¹⁶ Ω m² in the ab plane and 15.2 along c, with a harmonic mean of 13.3.", "The remaining notes are on the crystal's structure and ground state.", "The crystal lies 48 meV per atom above another structure of this formula, one built by analogy with a form of Sc₂RuAl₃, in space group P6_3/mmc."]}, "run_times": {"this_property": ["r²SCAN single point with band energies, 3 runs (6 atoms, 432 k-points): from 12 s (bands at 85 k-points) to 35 s (bands at 320 k-points) on 4 vCPUs (Intel Xeon), summing to 68 s.", "BoltzTraP2, band interpolation and Boltzmann transport, 2 runs (6 atoms, 5 bands): 4 s (231 irreducible k-points) and 5 s (85 irreducible k-points) on 4 vCPUs (AMD EPYC).", "Together these used 5.1 vCPU-minutes."]}}